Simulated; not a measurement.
{"formula": "SrLa2Co3O9", "space_group": "P-1", "property": "band gap", "method": {"name": "HSE06, without phonons or spin–orbit coupling", "program": "dft", "known_error": "In our tests HSE06 and r²SCAN disagreed on which magnets are half-metals, as on Co₂MnSi and Co₂FeSi, and we have no test of one spin's gap against measurement."}, "notes": ["HSE06 exaggerates a metal's splitting of the spins, and can make a half-metal of one that really has no such gap, or no moments.", "The calculation keeps the crystal's symmetry, so it could miss a gap that needs orbitals or charges to order, or atoms to pair.", "The remaining notes are on the crystal's structure and ground state.", "The crystal's structure is within 0.1 Å of space group P-3.", "r²SCAN+U can choose the wrong magnetic order, or give one to a crystal that really has none."], "caution": "The crystal's structure or ground state is in some doubt; see the notes after the results.", "structure": {"cell": {"a": 5.424, "b": 5.418, "c": 6.639, "alpha": 90.15, "beta": 90.05, "gamma": 59.94}, "sites": [["Sr", "1a", 0, 0, 0], ["La", "2i", 0.3335, 0.3328, 0.67], ["Co", "1b", 0, 0, 0.5], ["Co", "2i", 0.3331, 0.3336, 0.1662], ["O", "1c", 0, 0.5, 0], ["O", "1d", 0.5, 0, 0], ["O", "1e", 0.5, 0.5, 0], ["O", "2i", 0.1464, 0.6604, 0.3426], ["O", "2i", 0.191, 0.1438, 0.3389], ["O", "2i", 0.3379, 0.8127, 0.6593]], "relaxed_in": "r²SCAN+U (U = 2.3 eV on Co)", "starting_structure": "a calculated one from the Alexandria database"}, "values": {"band_gap_eV": 0.0, "gap_of_one_spin_eV": 3.06, "sizes_of_the_largest_moments_within_atomic_spheres_μB": {"Co": 1.86, "O": 0.12}}, "ground_state": {"method": "r²SCAN+U", "program": "dft", "energy_above_hull_meV_per_atom": 21, "band_gap_eV": 0.0, "magnetic_order": "ferromagnetic"}, "notes_on_the_results": {"notes": ["It is a half-metal in HSE06: the minority spin has a gap of 3.06 eV, with the Fermi level about 1.0 eV above the gap's lower edge.", "In r²SCAN+U it is a half-metal too.", "The remaining notes are on the crystal's structure and ground state.", "Another structure of this formula, one from the Materials Project in space group P-1, lies 9 meV per atom below the crystal.", "The crystal comes out as a metal with its U, which suits insulators: a U favours moments, and an order of charges or orbitals that would open a gap can be missed."]}, "run_times": {"this_property": ["HSE06 single point with band energies, 2 runs (15 atoms, 100 k-points, bands at 11 k-points, spin-polarised): 2.2 to 2.7 min each on 16 vCPUs.", "PBEsol+U single point, 6 runs (15 atoms, 18 k-points, spin-polarised): 11 to 21 s each on 4 vCPUs (AMD EPYC), summing to 91 s.", "PBEsol+U search for the lowest filling of the orbitals (15 atoms, 18 k-points, spin-polarised, light settings): 4.8 min on 4 vCPUs (AMD EPYC).", "Together these used 1.7 vCPU-hours."]}}